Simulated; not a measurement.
{"formula": "Ag2CuSiSe4", "space_group": "I-4", "property": "Bader charges", "method": {"name": "r²SCAN, with Bader's analysis of the density", "program": "our DFT code", "known_error": "In our tests on over 100 crystals, our DFT code's and VASP's mean charges of an element differed by 0.01 e in the median, and by about 0.3 e at most, in perchlorates, where our DFT code's match a calculation with all the electrons."}, "notes": ["A Bader charge is not an oxidation state: in a salt it's usually smaller, and in an alloy it also counts how the atoms share the space.", "Our own script averages the atoms' charges, and gives any maximum of the density on a bond between two like atoms of a non-metal or metalloid to those atoms.", "Electrons between the atoms, as in an electride, count as an atom's unless the density has a maximum there."], "values": {"mean_charges_e": {"Ag": 0.37, "Cu": 0.49, "Si": 2.13, "Se": -0.84}, "mean_basin_volumes_Å3": {"Ag": 22.7, "Cu": 14.9, "Si": 9.2, "Se": 29.4}}, "structure": {"cell": {"a": 5.869, "c": 10.854}, "sites": [["Ag", "2a", 0, 0, 0], ["Ag", "2c", 0, 0.5, 0.25], ["Cu", "2b", 0, 0, 0.5], ["Si", "2d", 0, 0.5, 0.75], ["Se", "8g", 0.2085, 0.2592, 0.6273]], "relaxed_in": "r²SCAN", "starting_structure": "a calculated one from the Alexandria database"}, "ground_state": {"method": "r²SCAN", "program": "our DFT code", "energy_above_hull_meV_per_atom": 24, "magnetic_order": "none"}, "run_times": {"this_property": ["Our DFT code, r²SCAN single point with Bader charges (8 atoms, 576 k-points): 51 s on 4 vCPUs (AMD EPYC)."]}}